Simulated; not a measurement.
{"material": "amorphous Hf₃₅Al₃₁Si₂₆Zr₈ oxide", "nominal_atomic_percent": {"Al": 10.9, "Hf": 12.3, "O": 64.85, "Si": 9.14, "Zr": 2.81}, "how_its_cells_were_made": "The learned potential PET-MAD-S 1.6 cooled 6 melts of about 99 atoms (starting temperature 4200 to 4500 K) at 93 to 99 K/ps, with its pressure corrected to DFT's, to 45% of their starting temperature, and then to 300 K in a few ps. VASP, in r²SCAN+rVV10 without spin, then relaxed each glass's atoms and volume at 0 K. Springs kept the hot anions from pairing. So fast a quench leaves more disorder than a real glass has, and the composition may really crystallise or unmix.", "cell": "Number 3 of 6. One cell's values scatter about the glass's.", "atoms_in_the_cell": {"Al": 10, "Hf": 12, "O": 63, "Si": 9, "Zr": 3}, "structure": {"method": "A learned potential's quench, last relaxed in r²SCAN+rVV10 by our DFT code.", "cubic_cell_side_angstrom": 10.42, "positions_angstrom": {"Al": [[0.16, 0.33, 10.38], [0.72, 2.98, 1.59], [9.75, 3.19, 9.06], [1.16, 8.75, 2.2], [8.63, 9.57, 2.09], [9.65, 6.4, 2.04], [6.66, 5.33, 1.57], [4.02, 6.98, 2.37], [9.75, 8.66, 8.08], [6.55, 5.08, 6.25]], "Hf": [[4.32, 10.11, 4.45], [7.25, 1.18, 10.15], [0.93, 2.64, 6.45], [3.72, 6.43, 9.6], [6.22, 8.09, 7.24], [6.42, 7.66, 4.08], [7.95, 6.31, 9.37], [3.41, 9.62, 0.6], [2.49, 2.68, 9.3], [5.27, 1.89, 2.09], [2.31, 9.89, 8.0], [1.52, 5.37, 4.58]], "O": [[6.89, 3.82, 2.37], [0.41, 1.16, 5.18], [1.36, 9.9, 0.91], [0.99, 3.56, 8.28], [7.4, 1.49, 1.89], [3.13, 5.72, 3.37], [7.19, 5.05, 7.9], [3.88, 4.17, 8.98], [5.75, 6.31, 2.69], [4.81, 7.88, 0.76], [7.21, 1.03, 6.41], [5.59, 2.58, 0.25], [6.23, 5.31, 10.27], [3.02, 0.7, 9.68], [2.62, 7.98, 1.77], [0.56, 6.02, 0.99], [0.87, 1.54, 2.51], [8.98, 0.02, 0.61], [3.68, 5.55, 1.08], [7.1, 8.08, 9.9], [9.84, 5.51, 3.54], [9.52, 2.09, 7.45], [8.96, 10.32, 3.59], [2.84, 1.21, 4.39], [4.48, 8.31, 3.55], [0.95, 7.46, 4.69], [8.35, 7.79, 4.5], [9.32, 9.85, 6.63], [5.96, 9.21, 5.38], [9.41, 3.36, 1.47], [8.18, 6.15, 1.16], [5.87, 1.76, 8.45], [7.04, 8.77, 2.09], [0.42, 9.99, 8.81], [9.9, 7.45, 9.46], [4.51, 1.09, 6.23], [8.18, 7.68, 7.67], [2.97, 9.08, 6.03], [5.42, 9.77, 7.87], [10.34, 4.29, 5.6], [8.04, 2.89, 9.53], [1.84, 6.09, 9.12], [3.09, 8.51, 9.27], [5.95, 6.66, 5.77], [8.82, 2.93, 3.9], [7.75, 4.96, 5.07], [2.56, 6.3, 6.12], [5.5, 1.45, 4.03], [9.89, 8.19, 2.26], [1.47, 4.12, 2.84], [4.09, 3.38, 2.86], [8.15, 0.16, 8.66], [1.27, 9.69, 3.69], [2.21, 1.46, 7.49], [5.74, 10.21, 0.31], [2.43, 3.66, 5.46], [4.06, 0.25, 2.25], [0.92, 8.31, 7.13], [5.38, 3.79, 6.38], [0.42, 2.09, 10.19], [2.38, 3.38, 0.82], [9.68, 5.01, 9.35], [5.1, 6.86, 8.28]], "Si": [[9.11, 4.41, 4.53], [8.57, 0.77, 7.23], [6.23, 8.69, 0.66], [1.33, 0.9, 3.87], [5.78, 0.77, 7.18], [8.2, 2.85, 2.39], [2.97, 4.43, 2.13], [1.96, 7.76, 5.98], [0.41, 6.14, 9.82]], "Zr": [[9.78, 9.08, 4.77], [5.87, 3.76, 8.92], [4.25, 2.81, 5.05]]}}, "density": {"method": "The volume that VASP's r²SCAN+rVV10 gave after the learned potential's quench.", "known_error": "It was 4% from the measured density (root mean square) in 45 oxide glasses and dense films.", "g_per_cm3": 5.79}, "thermal_conductivity": {"method": "Calculated by the harmonic theory of Allen and Feldman, in r²SCAN+rVV10 without spin, by our plane-wave PAW DFT code. That relaxed the cell's atoms again at its volume, to 0.003 eV/Å, and found its force constants by perturbation theory, at 500 eV and Γ. They were interpolated to 4×4×4 wavevectors, with the long-ranged forces of the Born charges. A mode's diffusivity sums its couplings to the others by the heat flux, and we gave that sum's delta function a Gaussian's standard deviation of 1.4 meV, which is four spacings of the lower half of the modes. The modes have Bose–Einstein statistics, and the structure is frozen at every temperature. Anharmonicity, the long free paths of sound waves, any electrons' heat and a film's interfaces are left out.", "known_error": "It usually reads low, and it failed its check on films. For about 55 bulk oxide glasses at room temperature, it gave a median 0.8 of the measured value, and 0.65 to 1.1 for eight in ten. About a quarter of those were measured as diffusivities, which we multiplied by our own heat capacities. For 19 oxide and nitride films the median was 0.8 too, but that range was 0.5 to 1.6, and it predicted the changes between one laboratory's films no better than assuming none. In–Zn and In–Ga–Zn oxides read 0.45 to 0.75, and no oxide of Hf or Zr could be checked. Other temperatures are nearly unchecked, and the cold values can be much lower still, as Si₃N₄'s was at 100 K.", "at_300_k_w_per_m_k": 0.81, "along_x_y_and_z_at_300_k_w_per_m_k": [0.785, 0.843, 0.803], "by_temperature_w_per_m_k": {"100 K": 0.347, "150 K": 0.515, "200 K": 0.644, "250 K": 0.74, "300 K": 0.81, "400 K": 0.902, "500 K": 0.956, "600 K": 0.989}}, "dielectric_response": {"method": "Perturbation theory in r²SCAN+rVV10 by our DFT code, on a shifted 2×2×2 mesh, with the ions' part from the harmonic modes at Γ. One soft mode can dominate that part in a cell.", "known_error": "These weren't themselves checked against measurements. In 356 oxide cells both constants were a median 2% above those of a method in VASP, whose static constant erred by about 25% against measured oxides. That one was 1.6 to 1.8 times too high for five of nine films with much La or Zr, and only 0.4 to 0.6 of the four highest measured constants, those of Nb₂O₅, SrTa₂O₆, LaLuO₃ and a bismuth borate.", "electronic_dielectric_constant": 3.48, "static_dielectric_constant": 12.4, "mean_born_charges_e": {"Al": 2.97, "Hf": 4.76, "O": -2.09, "Si": 3.38, "Zr": 4.82}}, "run_times": ["r²SCAN+rVV10 relaxation, perturbation theory with a field and Allen–Feldman sums in our DFT code (97 atoms): 452 s on 16 vCPUs (AMD EPYC)."]}